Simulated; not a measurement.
{"formula": "RaTcH9", "space_group": "P6_3/mmc", "property": "relaxed structure and formation energy", "method": {"name": "r²SCAN", "program": "dft", "known_error": "On compounds other than oxides and halides in our tests, it missed measured formation enthalpies by 0.06 eV per atom and volumes by 1.6% on average."}, "notes": ["A learned potential took the relaxation's first steps, and DFT finished it. No distortion of lower symmetry was looked for, except any that an order of spins or orbitals brings, so the crystal may be unstable against one.", "The values with spin–orbit coupling rest on a further run, with no atom moved. All the others leave it out.", "The hull is built from a list of measured and predicted phases of these elements, in the same method. Most of those were relaxed by a learned potential and then loosely by DFT, which in a few left the potential's cell as it was.", "In our tests the cohesive energies of 22 transition metals missed by 0.4 eV per atom on average, and a compound carries its elements' errors in proportion.", "The density takes Tc's mass number as 98.", "The formation energy leaves out zero-point energy, which matters with so much hydrogen.", "A label such as H1 counts that element's sites, in the structure's order.", "The formation energy is relative to bcc Ra, hcp Tc and H₂ molecules.", "Our list of phases has no other structure of this formula, so none was compared.", "Nearly all the compounds of Ra from which the hull is built are copies of like elements' compounds, so a missing competing phase is likelier than usual.", "The gap in r²SCAN is typically 20 to 30% too narrow, by our tests."], "structure": {"cell": {"a": 5.325, "c": 9.906}, "sites": [["Ra", "2a", 0, 0, 0], ["Tc", "2c", "1/3", "2/3", 0.25], ["H", "6h", 0.1555, 0.311, 0.25], ["H", "12k", 0.4632, 0.9264, 0.1308]], "relaxed_in": "r²SCAN", "before_relaxation": {"source": "a guess, made by putting other elements into another crystal's structure, with its cell estimated from like compounds, by learned potentials and a fit to DFT's volumes", "space_group": "P6_3/mmc", "cell": {"a": 5.211, "c": 10.065}, "sites": [["Ra", "2a", 0, 0, 0], ["Tc", "2c", "1/3", "2/3", 0.25], ["H", "6h", 0.152, 0.304, 0.25], ["H", "12k", 0.4662, 0.9324, 0.1343]]}}, "values": {"formation_energy_eV_per_atom": -0.281, "energy_above_hull_meV_per_atom": 0, "cohesive_energy_eV_per_atom": 2.89, "band_gap_eV": 4.14, "gap_is_direct": true, "least_direct_gap_eV": 4.14, "density_g_per_cm3": 4.55, "volume_Å3_per_atom": 11.06, "magnetic_order": "none", "formation_energy_with_spin_orbit_eV_per_atom": -0.28, "band_gap_with_spin_orbit_eV": 4.06, "least_direct_gap_with_spin_orbit_eV": 4.06, "dimensions_of_bonding": 3, "is_polar": false, "nearest_neighbours_Å": {"Tc–H": 1.64, "Ra–H": 2.86}, "neighbours": {"Ra": "18 H (6 at 2.86 and 12 at 2.98 Å)", "Tc": "9 H (3 at 1.64 and 6 at 1.68 Å) [TcH₉ tricapped trigonal prism]", "H1": "1 Tc at 1.64 Å and 2 Ra at 2.86 Å", "H2": "1 Tc at 1.68 Å and 2 Ra at 2.98 Å"}, "shortest_distances_of_other_pairs_Å": {"Ra–Tc": 3.95}, "lowest_mixture_of_other_formulas": [{"formula": "H2", "share_of_atoms": 0.511}, {"formula": "Ra2TcH6", "space_group": "Fm-3m", "share_of_atoms": 0.409, "formation_energy_eV_per_atom": -0.428, "structure_is_by_analogy": true}, {"formula": "Tc4H3", "space_group": "P2/m", "share_of_atoms": 0.08, "formation_energy_eV_per_atom": -0.088, "structure_is_from": "our own calculations"}], "energy_above_that_mixture_meV_per_atom": -99}, "notes_on_the_results": {"notes": ["Through its 18 H, Ra shares faces with 2 Ra and 6 Tc, and edges with 6 Ra. Through its 9 H, Tc shares faces with 6 Ra.", "The relaxed crystal is itself among the listed phases, one built by analogy with a form of BaReH₉.", "Technetium and radium have no stable isotopes, so this crystal is radioactive.", "No moments survive from a start with parallel spins.", "The band gap is direct, at Γ."]}, "run_times": {"relaxation_and_ground_state": ["The learned potential PET-MAD, first guess at the structure, which DFT may not use (22 atoms): 18 s on 4 vCPUs (Intel Xeon).", "r²SCAN single point, 3 runs (22 atoms): from 3 s (32 k-points) to 16 s (75 k-points, spin-polarised) on 4 vCPUs (AMD EPYC), summing to 24 s.", "r²SCAN relaxation (22 atoms, 75 k-points, 5 steps): 17 s on 4 vCPUs (AMD EPYC).", "r²SCAN single point with band energies (22 atoms, 75 k-points, bands at 48 k-points): 3 s on 16 vCPUs (AMD EPYC).", "r²SCAN single point with band energies (22 atoms, 75 k-points, bands at 3 k-points): 4 s on 4 vCPUs (AMD EPYC).", "r²SCAN+SOC single point with band energies (22 atoms, 32 k-points, bands at 8 k-points): 20 s on 16 vCPUs (Intel Xeon).", "Together these used 10 vCPU-minutes."]}}